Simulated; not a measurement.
{"formula": "TaCrB", "space_group": "Pnma", "property": "magnetic ground state among collinear orders", "method": {"name": "r²SCAN", "program": "dft", "known_error": "On metals of V to Ni other than oxides and halides in our tests, it told rightly whether a magnet has a net moment or is an antiferromagnet in 82 of 96, made strong magnets' net moments 14% too large on average, and gave moments to 13 of 22 that have no magnetic order. Its competing phases and elements may have used any of our builds. Put on one zero, their energies agreed within 0.13 meV per atom in nine of ten, but about one magnetic run in fifty ended in another state."}, "notes": ["The values leave out spin–orbit coupling.", "r²SCAN puts the magnetic metals Cr, Fe and Co too low in energy beside many of their compounds, so one that has been made can seem unstable, most of all where that element is among its competing phases."], "structure": {"cell": {"a": 6.001, "b": 3.127, "c": 7.249}, "sites": [["Ta", "4c", 0.0375, 0.25, 0.1712], ["Cr", "4c", 0.1335, 0.25, 0.5561], ["B", "4c", 0.2615, 0.25, 0.8621]], "relaxed_in": "r²SCAN", "starting_structure": "a guess, made by putting other elements into a known structure and scaling its cell"}, "values": {"magnetic_order": "none", "kind_of_order_is_decided_in_this_method": true, "net_moment_μB_per_formula_unit": 0.0}, "ground_state": {"method": "r²SCAN", "program": "dft", "energy_above_hull_meV_per_atom": 71}, "notes_on_the_results": {"notes": ["No lower state came from starting with parallel or opposed spins."]}}